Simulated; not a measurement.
{"formula": "Ca6RhBi2", "space_group": "P-62m", "property": "a calculation that gave no result", "of": {"calculation": "magnetocrystalline anisotropy", "settings": {"functional": "r2SCAN", "self-consistent": false}}, "method": {"name": "magnetocrystalline anisotropy, for the crystal as relaxed in r²SCAN+rVV10", "program": "dft"}, "notes": ["The remaining notes are on the crystal's structure and ground state.", "r²SCAN+rVV10 can give a metal moments that are too large, or that the real one lacks, and can choose the wrong order."], "caution": "The crystal's structure or ground state is in some doubt; see the notes after the results.", "structure": {"cell": {"a": 8.311, "c": 4.519}, "sites": [["Ca", "3f", 0.4019, 0, 0], ["Ca", "3g", 0.7615, 0, 0.5], ["Rh", "1a", 0, 0, 0], ["Bi", "2d", "1/3", "2/3", 0.5]], "relaxed_in": "r²SCAN+rVV10", "starting_structure": "a calculated one from the Alexandria database"}, "ground_state": {"method": "r²SCAN+rVV10", "program": "dft", "energy_above_hull_meV_per_atom": 39, "magnetic_order": "ferromagnetic", "kind_of_order_is_decided_in_this_method": false}, "notes_on_the_results": {"notes": ["The anisotropy is not settled, since the spins' response to spin–orbit coupling could not be solved.", "The remaining notes are on the crystal's structure and ground state.", "The magnetic order is undecided, since the lowest states are too close to rank with confidence."]}, "run_times": {"this_calculation": ["r²SCAN single point with force-theorem magnetic anisotropy, stopped by an error (9 atoms, 200 k-points, spin-polarised): 71 s on 16 vCPUs (Intel Xeon)."]}}